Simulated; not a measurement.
{"material": "amorphous La₁O₀.₉₁N₀.₃₉ on monolayer MoTe₂", "family": "amorphous insulators on monolayer channels", "design": {"channel": "MoTe2", "host": "La", "guest": null, "share": 0.3, "nitrogen": 0.3}, "what": "one periodic stack of amorphous La₁O₀.₉₁N₀.₃₉ and monolayer MoTe₂, with two interfaces", "formula": "La54Mo12H8N22O52Te24", "method": "A stack is periodic, with one perfect trigonal prismatic sheet of 12 formula units between the two faces of a film of the insulator. The film was melted and quenched alone by the learned potential PET-MAD, with every mass set to 25 u, and four hydrogens on each face, which extra anions balance (two H₂O in an oxide). Restraints kept it within 21 Å, the anions apart, and each hydrogen on an anion near its face. That potential, with D3's dispersion, laid the sheet on the film and set the stack's height. Then r²SCAN+rVV10 relaxed its atoms for up to about eight steps at Γ, and r²SCAN at one other k-point lined up the sheet and the film's middle by the potentials at their atoms. The insulator's edges are medians over 6 cells of the glass alone, which PET-MAD quenched and r²SCAN relaxed. They are from PBE0 with 1/ε∞ of exact exchange, in one snapshot of PET-MAD's zero-point and 300 K vibrations. The sheet is cut from the 2H crystal, as r²SCAN+rVV10 relaxes that. Its edges are the free sheet's in HSE06, each moved as spin–orbit coupling moves r²SCAN's. The code is our DFT code, but for the crystal, the spin–orbit shifts and the glass's ε∞, which are VASP's.", "check_against_measurements": {"summary": "This method failed its check, against 20 barriers for holes by photoemission on MoS₂ and WS₂ of one or more layers. A change of insulator was 1.31 eV off (root mean square), where 0.5 was allowed and predicting no change gives 1.28. The values were 1.0 eV off, and the worst, one each of TiO₂ and ZnO, 2.5 eV. Three changes of channel on silica were 0.95 eV off, against 0.57. Six conduction edges by internal photoemission were from 0.4 eV too low to 1.4 eV too high. These figures are from before hydrogen was tethered to the anions in the melt. The channel's gap, which the barrier for electrons subtracts, is unchecked, as are the density, the permittivity and the bonds.", "properties": {}}, "caveats": ["The barriers rest on the dipoles of the film's faces, which the potential and the assumed amount of hydrogen set, and the standard errors leave that out. The potential feels no long-range field, and nothing keeps a film unpolarised. So a stack's barriers are for the film's middle, between faces whose own can differ by 2 eV. An insulator that is grown on a sheet may meet it quite differently, and its screening of the sheet's gap isn't included.", "A stack has a gap if r²SCAN gives it over 0.3 eV at its one k-point. The others are averaged in, and the mean is unsound if they are the majority.", "By our own rule, a cell is partly crystallised if its cations' strongest Bragg peak is over half a perfect crystal's. Glassy ones have 0.15 to 0.4 of it, and some lie between.", "The hybrid's gaps of these glasses can miss those of real films by about 2 eV either way. Silica's is 9.9 eV against a measured 8.9 (Afanas'ev and Stesmans, 2000).", "The quick quench leaves defects in some films, such as molecules of water, or silicon with under four anions."], "this_stack": {"electron_barrier_ev": null, "hole_barrier_ev": null, "r2scan_gap_at_one_k_point_ev": 0.004}, "mean_of_all_stacks": {"electron_barrier_ev": null, "hole_barrier_ev": null, "percent_with_a_gap": 0.0}, "partly_crystallised": false, "strongest_bragg_peak_of_the_cations": 0.352, "closest_pair_across_without_hydrogen": {"atoms": "Te–O", "angstrom": 3.23}, "hydrogens_on_no_anion": 0, "oxygens_with_two_or_more_hydrogens": 0, "quench_ps": 15.6, "structure_from_learned_potential": {"lattice_angstrom": [[12.271, 0.0, 0.0], [-6.135, 10.627, 0.0], [0.0, 0.0, 26.946]], "sites_fractional": [["Mo", 0.1811, 0.6401, 0.0547], ["Te", 0.8316, 0.306, 0.9869], ["Te", 0.8323, 0.308, 0.1271], ["Mo", 0.3152, 0.9587, 0.0582], ["Te", 0.9961, 0.6417, 0.9965], ["Te", 0.9962, 0.6401, 0.1132], ["Mo", 0.1828, 0.1422, 0.0589], ["Te", 0.8302, 0.8059, 0.99], ["Te", 0.8311, 0.8073, 0.1286], ["Mo", 0.3189, 0.4596, 0.0569], ["Te", 0.9988, 0.138, 0.9983], ["Te", 0.9981, 0.142, 0.1182], ["Mo", 0.5003, 0.824, 0.0568], ["Te", 0.1657, 0.4719, 0.9864], ["Te", 0.1653, 0.4735, 0.1236], ["Mo", 0.5016, 0.3267, 0.0578], ["Te", 0.1658, 0.9762, 0.9893], ["Te", 0.1656, 0.9755, 0.1278], ["Mo", 0.681, 0.6385, 0.0581], ["Te", 0.332, 0.308, 0.9889], ["Te", 0.3367, 0.3103, 0.1274], ["Mo", 0.8144, 0.9568, 0.0589], ["Te", 0.5005, 0.6413, 0.9966], ["Te", 0.5003, 0.6417, 0.1182], ["Mo", 0.6857, 0.1399, 0.0583], ["Te", 0.3336, 0.8103, 0.9871], ["Te", 0.3304, 0.8041, 0.1243], ["Mo", 0.811, 0.4541, 0.056], ["Te", 0.5023, 0.1409, 0.0007], ["Te", 0.5018, 0.1423, 0.1184], ["Mo", 0.9985, 0.827, 0.0581], ["Te", 0.6625, 0.4738, 0.9859], ["Te", 0.6679, 0.4742, 0.1274], ["Mo", 0.9967, 0.322, 0.0563], ["Te", 0.668, 0.9736, 0.9877], ["Te", 0.6628, 0.9714, 0.1279], ["O", 0.7918, 0.7506, 0.8358], ["La", 0.7981, 0.2587, 0.303], ["La", 0.0656, 0.9222, 0.39], ["La", 0.6228, 0.2913, 0.3957], ["O", 0.7786, 0.1942, 0.3919], ["La", 0.6024, 0.7742, 0.5231], ["N", 0.4971, 0.0409, 0.3585], ["N", 0.0697, 0.4826, 0.4439], ["La", 0.3299, 0.1811, 0.4624], ["O", 0.6443, 0.9915, 0.543], ["La", 0.3858, 0.1475, 0.5923], ["O", 0.5553, 0.2101, 0.7716], ["La", 0.6223, 0.46, 0.5091], ["La", 0.4461, 0.7244, 0.7096], ["N", 0.3384, 0.2166, 0.6619], ["La", 0.01, 0.4626, 0.5442], ["O", 0.5863, 0.4611, 0.806], ["N", 0.9571, 0.6384, 0.783], ["La", 0.2071, 0.9943, 0.85], ["O", 0.2182, 0.9515, 0.3283], ["O", 0.1292, 0.737, 0.241], ["N", 0.3731, 0.5526, 0.5429], ["La", 0.1159, 0.9161, 0.2553], ["O", 0.9162, 0.2502, 0.5169], ["La", 0.2949, 0.5742, 0.4618], ["La", 0.8056, 0.1164, 0.7174], ["La", 0.4763, 0.4997, 0.6196], ["N", 0.3986, 0.2392, 0.383], ["N", 0.7582, 0.0321, 0.2653], ["La", 0.0271, 0.5277, 0.2226], ["O", 0.9892, 0.1631, 0.8644], ["La", 0.5319, 0.9659, 0.8025], ["La", 0.5516, 0.2831, 0.8487], ["N", 0.2159, 0.9518, 0.4608], ["O", 0.8377, 0.3175, 0.6936], ["La", 0.6025, 0.6603, 0.7954], ["La", 0.061, 0.4327, 0.6829], ["O", 0.7804, 0.392, 0.8469], ["O", 0.0571, 0.106, 0.3888], ["O", 0.3666, 0.1571, 0.8963], ["O", 0.4162, 0.8115, 0.4524], ["La", 0.0309, 0.9076, 0.5286], ["N", 0.5414, 0.2425, 0.4797], ["O", 0.4499, 0.5303, 0.7093], ["O", 0.0439, 0.6907, 0.3746], ["N", 0.1614, 0.1614, 0.2731], ["La", 0.7505, 0.4097, 0.628], ["O", 0.3862, 0.4306, 0.2855], ["O", 0.3661, 0.8635, 0.6065], ["La", 0.8511, 0.2397, 0.8597], ["O", 0.4123, 0.3273, 0.5512], ["O", 0.9387, 0.8742, 0.3093], ["La", 0.1205, 0.5356, 0.348], ["N", 0.5449, 0.7335, 0.6226], ["La", 0.7618, 0.7873, 0.6422], ["O", 0.0458, 0.3116, 0.3444], ["O", 0.8067, 0.4339, 0.5318], ["La", 0.2569, 0.3061, 0.362], ["N", 0.7625, 0.5161, 0.4113], ["O", 0.8027, 0.0117, 0.6425], ["O", 0.1864, 0.9108, 0.5743], ["O", 0.5723, 0.9669, 0.7141], ["O", 0.7758, 0.6299, 0.244], ["La", 0.3197, 0.8782, 0.5177], ["N", 0.466, 0.7524, 0.7942], ["La", 0.2171, 0.3244, 0.5437], ["N", 0.12, 0.9204, 0.6947], ["La", 0.3441, 0.7782, 0.2486], ["La", 0.4591, 0.6357, 0.3256], ["La", 0.7896, 0.4231, 0.7596], ["N", 0.2907, 0.1779, 0.7869], ["La", 0.13, 0.7657, 0.6416], ["N", 0.6428, 0.3323, 0.3005], ["La", 0.952, 0.604, 0.4496], ["La", 0.8983, 0.9401, 0.8758], ["La", 0.3135, 0.8731, 0.3859], ["O", 0.9261, 0.7908, 0.4516], ["O", 0.9794, 0.2804, 0.2402], ["O", 0.9831, 0.5388, 0.6252], ["La", 0.9029, 0.6281, 0.8663], ["O", 0.9968, 0.3736, 0.7881], ["La", 0.6341, 0.9688, 0.3995], ["La", 0.3092, 0.6448, 0.5998], ["O", 0.7191, 0.8871, 0.4545], ["La", 0.9334, 0.8109, 0.7555], ["O", 0.0184, 0.844, 0.8854], ["O", 0.8161, 0.8549, 0.5574], ["La", 0.4644, 0.3562, 0.7333], ["O", 0.3509, 0.99, 0.2356], ["O", 0.2134, 0.3198, 0.4586], ["N", 0.5998, 0.1902, 0.5991], ["O", 0.5185, 0.7446, 0.2522], ["O", 0.0828, 0.5845, 0.8626], ["N", 0.3001, 0.9112, 0.7983], ["La", 0.5859, 0.4564, 0.2562], ["La", 0.1852, 0.6949, 0.7847], ["La", 0.8715, 0.0667, 0.5616], ["O", 0.208, 0.5452, 0.2565], ["O", 0.6582, 0.832, 0.3502], ["La", 0.4183, 0.1392, 0.3078], ["La", 0.1119, 0.2079, 0.7933], ["La", 0.5749, 0.9822, 0.6257], ["O", 0.6667, 0.5487, 0.5938], ["O", 0.0327, 0.2058, 0.7126], ["O", 0.132, 0.4154, 0.604], ["La", 0.7339, 0.7915, 0.268], ["O", 0.0209, 0.9941, 0.8056], ["La", 0.7263, 0.7204, 0.4104], ["La", 0.2147, 0.3509, 0.2342], ["La", 0.107, 0.0984, 0.6578], ["N", 0.0863, 0.1042, 0.5671], ["La", 0.3343, 0.0549, 0.7324], ["O", 0.7311, 0.7712, 0.7289], ["N", 0.9981, 0.8624, 0.6666], ["O", 0.7635, 0.0901, 0.8002], ["O", 0.3236, 0.7333, 0.331], ["N", 0.9355, 0.4706, 0.2976], ["O", 0.6724, 0.4468, 0.6978], ["La", 0.685, 0.2007, 0.5197], ["N", 0.217, 0.6474, 0.6969], ["O", 0.6162, 0.1186, 0.8765], ["La", 0.8489, 0.5906, 0.3246], ["La", 0.9743, 0.104, 0.3087], ["O", 0.5923, 0.6139, 0.4713], ["O", 0.6435, 0.6108, 0.3238], ["La", 0.9885, 0.2637, 0.4301], ["O", 0.3035, 0.5132, 0.3806], ["O", 0.1934, 0.6668, 0.5317], ["H", 0.754, 0.0481, 0.2283], ["H", 0.9432, 0.2301, 0.2108], ["H", 0.6664, 0.971, 0.2745], ["H", 0.3878, 0.0284, 0.2039], ["H", 0.3794, 0.1427, 0.9304], ["H", 0.1282, 0.5825, 0.8915], ["H", 0.5845, 0.0933, 0.9099], ["H", 0.0303, 0.443, 0.8118]]}, "structure_after_r2scan": {"lattice_angstrom": [[12.271, 0.0, 0.0], [-6.135, 10.627, 0.0], [0.0, 0.0, 26.946]], "sites_fractional": [["Mo", 0.167, 0.6377, 0.0551], ["Te", 0.8266, 0.3052, 0.9838], ["Te", 0.8263, 0.3069, 0.1296], ["Mo", 0.3084, 0.961, 0.058], ["Te", 0.9874, 0.6379, 0.9952], ["Te", 0.9862, 0.6365, 0.1145], ["Mo", 0.1816, 0.1345, 0.058], ["Te", 0.8263, 0.7983, 0.994], ["Te", 0.8261, 0.8003, 0.1232], ["Mo", 0.3426, 0.4798, 0.0561], ["Te", 0.0011, 0.1391, 0.9965], ["Te", 0.0001, 0.142, 0.119], ["Mo", 0.4981, 0.8047, 0.056], ["Te", 0.1624, 0.4668, 0.9906], ["Te", 0.1629, 0.4671, 0.1188], ["Mo", 0.4969, 0.3178, 0.0569], ["Te", 0.1649, 0.9752, 0.9857], ["Te", 0.1648, 0.975, 0.1302], ["Mo", 0.6488, 0.6296, 0.0572], ["Te", 0.331, 0.3087, 0.989], ["Te", 0.3348, 0.3106, 0.1247], ["Mo", 0.822, 0.9646, 0.058], ["Te", 0.4973, 0.6422, 0.9872], ["Te", 0.4963, 0.6423, 0.126], ["Mo", 0.689, 0.1467, 0.0576], ["Te", 0.3295, 0.8063, 0.9893], ["Te", 0.3284, 0.8019, 0.1222], ["Mo", 0.8046, 0.4467, 0.0557], ["Te", 0.5008, 0.1358, 0.9999], ["Te", 0.4996, 0.1384, 0.1185], ["Mo", 0.0118, 0.8312, 0.0574], ["Te", 0.6553, 0.4706, 0.9868], ["Te", 0.6575, 0.4707, 0.1258], ["Mo", 0.9781, 0.3104, 0.0562], ["Te", 0.6662, 0.9705, 0.9887], ["Te", 0.6617, 0.9688, 0.1252], ["O", 0.7831, 0.7531, 0.835], ["La", 0.813, 0.2639, 0.3064], ["La", 0.084, 0.9305, 0.3941], ["La", 0.6419, 0.3179, 0.395], ["O", 0.7799, 0.2033, 0.3986], ["La", 0.5915, 0.7696, 0.521], ["N", 0.4992, 0.0175, 0.3584], ["N", 0.0805, 0.4833, 0.446], ["La", 0.345, 0.1852, 0.4622], ["O", 0.6188, 0.9835, 0.5389], ["La", 0.388, 0.1521, 0.5934], ["O", 0.5419, 0.2028, 0.7695], ["La", 0.6298, 0.4706, 0.5081], ["La", 0.4363, 0.7333, 0.7078], ["N", 0.3236, 0.2191, 0.6602], ["La", 0.0149, 0.4602, 0.5457], ["O", 0.5842, 0.463, 0.7991], ["N", 0.9469, 0.6444, 0.7822], ["La", 0.1993, 0.9973, 0.85], ["O", 0.23, 0.9519, 0.3308], ["O", 0.1316, 0.7356, 0.2449], ["N", 0.3667, 0.5487, 0.541], ["La", 0.1293, 0.9224, 0.2583], ["O", 0.9178, 0.249, 0.5167], ["La", 0.3046, 0.5614, 0.4588], ["La", 0.7977, 0.1205, 0.7148], ["La", 0.4854, 0.5024, 0.6206], ["N", 0.4083, 0.2401, 0.3827], ["N", 0.7619, 0.0315, 0.2656], ["La", 0.0275, 0.5274, 0.2228], ["O", 0.9729, 0.1607, 0.8663], ["La", 0.5273, 0.9731, 0.8007], ["La", 0.5365, 0.2798, 0.8446], ["N", 0.2336, 0.9526, 0.4637], ["O", 0.8321, 0.3255, 0.6971], ["La", 0.5938, 0.6621, 0.7928], ["La", 0.0567, 0.4327, 0.6866], ["O", 0.7675, 0.3946, 0.8428], ["O", 0.0598, 0.1053, 0.3898], ["O", 0.3654, 0.1491, 0.8978], ["O", 0.4231, 0.8007, 0.4556], ["La", 0.0409, 0.9049, 0.5328], ["N", 0.5562, 0.2598, 0.4781], ["O", 0.4363, 0.5362, 0.7095], ["O", 0.0622, 0.6975, 0.3771], ["N", 0.1563, 0.1593, 0.274], ["La", 0.7508, 0.4109, 0.6259], ["O", 0.39, 0.4292, 0.2842], ["O", 0.3682, 0.8522, 0.6149], ["La", 0.8453, 0.2505, 0.8567], ["O", 0.4204, 0.3332, 0.5519], ["O", 0.948, 0.8684, 0.3121], ["La", 0.1251, 0.5306, 0.3481], ["N", 0.5473, 0.7287, 0.6186], ["La", 0.7618, 0.7887, 0.639], ["O", 0.027, 0.301, 0.3438], ["O", 0.8126, 0.4359, 0.5327], ["La", 0.2627, 0.294, 0.3574], ["N", 0.7816, 0.5365, 0.4113], ["O", 0.8035, 0.0153, 0.6363], ["O", 0.2101, 0.9311, 0.5782], ["O", 0.5701, 0.972, 0.7134], ["O", 0.7832, 0.632, 0.2437], ["La", 0.3328, 0.878, 0.5213], ["N", 0.4622, 0.7584, 0.7905], ["La", 0.218, 0.3194, 0.5454], ["N", 0.1123, 0.9224, 0.6891], ["La", 0.3475, 0.7733, 0.2517], ["La", 0.4684, 0.6319, 0.3299], ["La", 0.7664, 0.4304, 0.7564], ["N", 0.2858, 0.1812, 0.7882], ["La", 0.136, 0.7568, 0.6404], ["N", 0.6501, 0.3243, 0.3019], ["La", 0.9677, 0.6124, 0.451], ["La", 0.89, 0.9397, 0.8777], ["La", 0.3151, 0.8584, 0.3897], ["O", 0.9412, 0.7994, 0.4543], ["O", 0.9809, 0.2877, 0.2372], ["O", 0.9835, 0.5348, 0.6264], ["La", 0.8893, 0.6262, 0.8648], ["O", 0.0197, 0.3811, 0.7903], ["La", 0.6466, 0.9768, 0.4018], ["La", 0.3112, 0.6349, 0.6012], ["O", 0.7378, 0.9035, 0.4602], ["La", 0.9254, 0.8173, 0.7573], ["O", 0.0094, 0.8426, 0.8857], ["O", 0.8166, 0.8424, 0.5563], ["La", 0.4428, 0.3575, 0.7309], ["O", 0.3593, 0.9862, 0.2359], ["O", 0.2198, 0.3178, 0.4607], ["N", 0.6053, 0.1937, 0.5978], ["O", 0.5236, 0.7392, 0.256], ["O", 0.0614, 0.5686, 0.864], ["N", 0.2877, 0.9129, 0.7962], ["La", 0.5929, 0.452, 0.261], ["La", 0.1735, 0.6928, 0.7864], ["La", 0.8606, 0.0489, 0.5506], ["O", 0.2092, 0.5424, 0.2541], ["O", 0.676, 0.8386, 0.3522], ["La", 0.439, 0.1273, 0.3113], ["La", 0.1018, 0.2128, 0.7963], ["La", 0.5786, 0.9863, 0.6235], ["O", 0.673, 0.5531, 0.5914], ["O", 0.0246, 0.2059, 0.7145], ["O", 0.1354, 0.4096, 0.6085], ["La", 0.7369, 0.7889, 0.2674], ["O", 0.0125, 0.9978, 0.8072], ["La", 0.7443, 0.7329, 0.4119], ["La", 0.2143, 0.3515, 0.2343], ["La", 0.0952, 0.1076, 0.6555], ["N", 0.0748, 0.0974, 0.564], ["La", 0.3286, 0.0582, 0.7315], ["O", 0.7302, 0.7728, 0.7282], ["N", 0.0042, 0.8689, 0.664], ["O", 0.7585, 0.1031, 0.7969], ["O", 0.3271, 0.7213, 0.3329], ["N", 0.9428, 0.4776, 0.2986], ["O", 0.6455, 0.4413, 0.6912], ["La", 0.6886, 0.2053, 0.5172], ["N", 0.2039, 0.65, 0.7008], ["O", 0.6103, 0.1243, 0.8746], ["La", 0.8732, 0.6135, 0.3236], ["La", 0.9702, 0.0939, 0.3109], ["O", 0.5873, 0.6174, 0.4653], ["O", 0.6527, 0.61, 0.3246], ["La", 0.9961, 0.2631, 0.4313], ["O", 0.2987, 0.4947, 0.3767], ["O", 0.185, 0.6744, 0.5421], ["H", 0.7583, 0.0525, 0.2289], ["H", 0.9429, 0.2309, 0.2095], ["H", 0.6687, 0.972, 0.2748], ["H", 0.3971, 0.0285, 0.2049], ["H", 0.3961, 0.1308, 0.9281], ["H", 0.1073, 0.571, 0.8934], ["H", 0.5763, 0.0993, 0.9077], ["H", 0.0449, 0.4467, 0.8157]]}, "definitions": "The barrier for holes is the channel's valence edge less the insulator's, and that for electrons is the insulator's conduction edge less the channel's. By our own rule, the glass's valence edge passes over one filled level for every 20 anions, which in oxides usually puts it 0.2 to 0.7 eV under the highest, and with nitrogen can put it further. Its conduction edge passes over up to as many empty levels that are spread over fewer than ten atoms.", "notes_on_the_results": {"why_null": "Most of this design's stacks have no gap, so charge can cross their interfaces and pin the line-up. The mean barriers are left null, as are those of each stack with no gap."}, "run_times": ["r²SCAN and HSE06 on the channel in our DFT code, 2 runs (3 to 12 atoms): 17 to 235 s each on 16 vCPUs (AMD EPYC, Intel Xeon).", "melt, quench and vibrations of the glass with PET-MAD, 6 runs (92 atoms): 809 to 1,671 s each on 4 vCPUs (AMD EPYC, Intel Xeon).", "r²SCAN relaxation of the glass in our DFT code, 6 runs (92 atoms): 412 to 1,314 s each on 16 vCPUs (AMD EPYC).", "levels of the glass in our DFT code, once with HSE06 and twice with dielectric-dependent PBE0, 6 runs (92 atoms): 327 to 481 s each on 16 vCPUs (AMD EPYC).", "melt and quench of the film with PET-MAD, 16 runs (136 atoms): 1,942 to 4,006 s each on 4 vCPUs (AMD EPYC).", "relaxation of the sheet on the film with PET-MAD and D3, 16 runs (172 atoms): 446 to 1,077 s each on 4 vCPUs (AMD EPYC).", "r²SCAN+rVV10 relaxation of the stack in our DFT code, 16 runs (172 atoms): 159 to 588 s each on 16 vCPUs (AMD EPYC, Intel Xeon)."]}